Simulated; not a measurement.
{"formula": "NbWMo2", "space_group": "F-43m", "property": "Bader charges", "method": {"name": "r²SCAN, with Bader's analysis of the density", "program": "our DFT code", "known_error": "In our tests on over 100 crystals, our DFT code's and VASP's mean charges of an element differed by 0.01 e in the median, and by about 0.3 e at most, in perchlorates, where our DFT code's match a calculation with all the electrons."}, "notes": ["Sites are numbered by element in the order of the structure's list, and are given only where an element's atoms differ by 0.05 e or more.", "A Bader charge is not an oxidation state: in a salt it's usually smaller, and in an alloy it also counts how the atoms share the space.", "Our own script averages the atoms' charges, and gives any maximum of the density on a bond between two like atoms of a non-metal or metalloid to those atoms.", "Electrons between the atoms, as in an electride, count as an atom's unless the density has a maximum there.", "The values leave out spin–orbit coupling."], "structure": {"cell": {"a": 6.375}, "sites": [["Nb", "4a", 0, 0, 0], ["W", "4c", 0.25, 0.25, 0.25], ["Mo", "4b", 0.5, 0.5, 0.5], ["Mo", "4d", 0.75, 0.75, 0.75]], "relaxed_in": "r²SCAN", "starting_structure": "a calculated one from the Open Quantum Materials Database"}, "values": {"mean_charges_e": {"Nb": 0.7, "W": -0.53, "Mo": -0.09}, "charges_of_unlike_sites_e": {"Mo1": -0.03, "Mo2": -0.14}, "mean_basin_volumes_Å3": {"Nb": 14.0, "W": 18.4, "Mo": 16.2}}, "ground_state": {"method": "r²SCAN", "program": "our DFT code", "energy_above_hull_meV_per_atom": 41, "magnetic_order": "none"}, "notes_on_the_results": {"notes": ["The remaining notes are on the crystal's structure and ground state.", "The crystal lies 41 meV per atom above another structure of this formula, one from OQMD in space group Fm-3m."]}, "run_times": {"this_property": ["Our DFT code, r²SCAN single point with Bader charges (4 atoms, 15×15×15 k-mesh): 28 s on 4 vCPUs (Intel Xeon)."]}}